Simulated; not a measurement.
{"formula": "Ba2AgIn3Sn4", "space_group": "P-4m2", "property": "electric field gradients and quadrupole couplings", "method": {"name": "r²SCAN", "program": "dft", "known_error": "In our tests on 74 crystals, 83 quadrupole couplings of various elements lay typically 10% from the measured ones, and within 25% four times in five, though small ones can be far off."}, "notes": ["The gradients are for atoms at rest. Vzz is the tensor's principal value of largest size. A coupling is the size of eQVzz/h, for the isotope's tabulated quadrupole moment Q (Stone, IAEA, INDC(NDS)-0833, 2021). A site's number counts its element's sites in the structure's order.", "Spin–orbit coupling is left out, which can move the gradients at and beside In and Sn. In our tests it moved some heavy elements' by next to nothing, and Bi's in Bi₂Se₃ by over half.", "The remaining notes are on the crystal's structure and ground state.", "r²SCAN puts grey tin, the reference for Sn, about 0.1 eV per atom too far below white tin, the metal (against the real difference in Mehl et al., arXiv:2010.07168). So a metal's formation energy can be about 0.1 eV too high for each Sn atom, as our fit to measured intermetallics also finds, with a wide scatter. That changes its energy above the hull only where elemental Sn is a competing phase."], "caution": "Some of these results are doubtful; see the notes after them.", "values": {"sites": {"Ba": {"Vzz_1e21_V_per_m2": -1.84, "asymmetry": 0.51, "isotope": "137Ba", "quadrupole_coupling_size_MHz": 10.5, "highest_NQR_line_MHz": 5.47}, "Ag": {"Vzz_1e21_V_per_m2": -2.0, "asymmetry": 0.0}, "In1": {"Vzz_1e21_V_per_m2": -8.5, "asymmetry": 0.0, "Vzz_axis": "along c", "isotope": "115In", "quadrupole_coupling_size_MHz": 159, "highest_NQR_line_MHz": 26.4}, "In2": {"Vzz_1e21_V_per_m2": -4.81, "asymmetry": 0.14, "Vzz_axis": "along c (towards a neighbouring Sn)", "isotope": "115In", "quadrupole_coupling_size_MHz": 89.8, "highest_NQR_line_MHz": 14.9}, "Sn1": {"Vzz_1e21_V_per_m2": -13.5, "asymmetry": 0.0}, "Sn2": {"Vzz_1e21_V_per_m2": -14.8, "asymmetry": 0.0}, "Sn3": {"Vzz_1e21_V_per_m2": -9.87, "asymmetry": 0.34}}}, "structure": {"cell": {"a": 5.167, "c": 11.374}, "sites": [["Ba", "2g", 0, 0.5, 0.24], ["Ag", "1a", 0, 0, 0], ["In", "1b", 0.5, 0.5, 0], ["In", "2g", 0, 0.5, 0.629], ["Sn", "1c", 0.5, 0.5, 0.5], ["Sn", "1d", 0, 0, 0.5], ["Sn", "2g", 0, 0.5, 0.8774]], "relaxed_in": "r²SCAN", "starting_structure": "a calculated one from the Alexandria database"}, "ground_state": {"method": "r²SCAN", "program": "dft", "energy_above_hull_meV_per_atom": 41, "magnetic_order": "none"}, "notes_on_the_results": {"notes": ["By Löwdin's projections, In1's p orbital along the axis of Vzz holds 0.73 electrons, and the two across it 0.65 each on average; In2's p orbital along the axis of Vzz holds 0.72 electrons, and the two across it 0.70 each on average. These counts move charge from anions to cations, so they compare only between sites with like neighbours, and to about 0.03 electron. In our tests an imbalance of under 0.2 electron followed the gradient poorly.", "At Ba, Ag, Sn1, Sn2 and Sn3, a coarser mesh of k-points may change the gradient by up to a quarter, or by 0.04 × 10²¹ V/m² where it is small."]}, "run_times": {"this_property": ["r²SCAN single point with electric field gradients, 2 runs (10 atoms): 20 s (648 k-points) and 30 s (1,210 k-points) on 16 vCPUs (AMD EPYC).", "r²SCAN single point (10 atoms, 294 k-points): 50 s on 4 vCPUs (AMD EPYC).", "Together these used 17 vCPU-minutes."]}}